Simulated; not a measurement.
{"material": "amorphous La₀.₈Al₀.₂O₁.₂₉N₀.₁₄ on GaN", "family": "amorphous insulators on GaN and silicon carbide", "design": {"channel": "GaN", "host": "La", "guest": "Al", "share": 0.2, "nitrogen": 0.1}, "what": "one cell of amorphous La₀.₈Al₀.₂O₁.₂₉N₀.₁₄", "formula": "Al8La32N6O51", "method": "Quenched from the melt with the learned potential PET-MAD, which also gave the vibrations, and relaxed with its cell in r²SCAN (our DFT code). The gap with vibrations is from one snapshot, so its difference from the gap at rest is noisy. A gap is at Γ. It passes over one filled level for every 20 anions, and up to as many empty ones that are spread over fewer than ten atoms. The optical permittivity is from r²SCAN in VASP.", "check_against_measurements": {"summary": "Barriers for holes were compared with 18 photoemission values from three groups, mostly of simple oxides on GaN. A change of insulator within one group's values was 0.63 eV off, against 1.03 eV for predicting no change, but among the metal oxides alone it was hardly better than predicting no change. Barriers for electrons failed the same check (1.6 eV off, no better than no change), and oxynitrides, the interface's own dipole and the other properties are unchecked.", "properties": {"barrier for holes": {"bar": "missed, with an error in a change of 0.63 eV, where 0.5 was allowed and predicting no change gives 1.03", "least_change_taken_as_resolved": "0.65 eV"}}, "failed": {"barrier for electrons": "an error in a change of 1.63 eV, against a bar of 0.50 and 1.60 for predicting no change"}}, "known_limit": "Against 12 measured cases on GaN and SiC, ten of this method's conduction edges were within about 0.8 eV, as often high as low. MgO's was about 3 eV too low, and that of an oxide of Al and Ti 1.5 eV too high. So a change in the barrier for electrons between insulators was no better than predicting none.", "caveats": ["By our own rule, a cell is partly crystallised if its cations' strongest Bragg peak is over half a perfect crystal's. Glassy ones have 0.15 to 0.4 of it, and some lie between.", "The hybrid's gaps of these glasses can miss those of real films by about 2 eV either way. Silica's is 9.9 eV against a measured 8.9 (Afanas'ev and Stesmans, 2000), and MgO's barriers on GaN are 2.3 eV for holes and 0.1 for electrons, against a measured 1.2 and 2.8 (Supardan and colleagues, 2019)."], "quench_ps": 14.4, "partly_crystallised": false, "density_g_cm3": 5.787, "optical_permittivity_zz": 4.341, "gap_ev": {"r2scan": 3.035, "hse06": 3.892, "dielectric_dependent_pbe0": 4.471, "dielectric_dependent_pbe0_with_vibrations": 4.118}, "cations": {"Al": {"anions_around": 4.0, "median_bond_angstrom": 1.779}, "La": {"anions_around": 6.625, "median_bond_angstrom": 2.5}}, "largest_force_left_ev_angstrom": 0.026, "structure_from_learned_potential": {"lattice_angstrom": [[11.689, 0.0, 0.0], [0.0, 11.689, 0.0], [0.0, 0.0, 11.689]], "sites_fractional": [["Al", 0.0084, 0.2011, 0.9926], ["O", 0.0115, 0.3682, 0.2525], ["N", 0.0762, 0.5604, 0.4911], ["La", 0.4014, 0.5035, 0.781], ["La", 0.2917, 0.2099, 0.971], ["La", 0.8297, 0.3973, 0.142], ["La", 0.2352, 0.8815, 0.5898], ["La", 0.0468, 0.6221, 0.2396], ["O", 0.155, 0.8177, 0.9368], ["O", 0.6503, 0.2705, 0.0873], ["O", 0.0663, 0.3575, 0.6411], ["La", 0.3664, 0.8403, 0.2726], ["O", 0.9585, 0.7228, 0.0883], ["La", 0.9877, 0.7251, 0.8891], ["O", 0.5988, 0.7435, 0.8312], ["La", 0.8988, 0.394, 0.7683], ["La", 0.3944, 0.5728, 0.1127], ["O", 0.8767, 0.8921, 0.8908], ["Al", 0.1394, 0.498, 0.6262], ["La", 0.8622, 0.9518, 0.4474], ["O", 0.0584, 0.8317, 0.7087], ["O", 0.4977, 0.6512, 0.6326], ["La", 0.9672, 0.6941, 0.5952], ["O", 0.8662, 0.5523, 0.2789], ["La", 0.697, 0.5942, 0.9304], ["Al", 0.2428, 0.1259, 0.3538], ["O", 0.3275, 0.0543, 0.5968], ["O", 0.7638, 0.7635, 0.555], ["La", 0.756, 0.1969, 0.5674], ["Al", 0.5314, 0.3457, 0.0216], ["Al", 0.5877, 0.2896, 0.7641], ["O", 0.2905, 0.6046, 0.9183], ["La", 0.5088, 0.1156, 0.1769], ["O", 0.6221, 0.2447, 0.4224], ["Al", 0.2919, 0.7564, 0.913], ["La", 0.2397, 0.2603, 0.6578], ["O", 0.7595, 0.8424, 0.309], ["La", 0.9999, 0.1616, 0.2553], ["O", 0.8895, 0.2022, 0.0866], ["N", 0.2682, 0.3592, 0.8398], ["La", 0.6912, 0.6492, 0.2677], ["O", 0.8206, 0.6098, 0.7593], ["O", 0.6703, 0.0049, 0.089], ["O", 0.6478, 0.487, 0.1708], ["O", 0.0629, 0.0609, 0.9997], ["La", 0.1402, 0.4714, 0.9355], ["La", 0.5406, 0.3781, 0.3071], ["O", 0.3588, 0.7874, 0.4668], ["O", 0.3794, 0.1902, 0.347], ["N", 0.4094, 0.3209, 0.1173], ["O", 0.1653, 0.8004, 0.2433], ["O", 0.1985, 0.1261, 0.2065], ["La", 0.4932, 0.1037, 0.4878], ["O", 0.363, 0.4762, 0.307], ["La", 0.7302, 0.1443, 0.9498], ["La", 0.3759, 0.5841, 0.4721], ["O", 0.2273, 0.1035, 0.8029], ["N", 0.3962, 0.0245, 0.0445], ["O", 0.5878, 0.4355, 0.7296], ["O", 0.5022, 0.968, 0.3301], ["N", 0.3601, 0.8253, 0.7899], ["O", 0.1503, 0.232, 0.4097], ["O", 0.4852, 0.6945, 0.2612], ["O", 0.1156, 0.296, 0.0367], ["O", 0.8745, 0.4732, 0.9647], ["La", 0.0243, 0.0172, 0.7961], ["O", 0.6918, 0.7383, 0.0708], ["La", 0.5895, 0.8306, 0.4633], ["Al", 0.1003, 0.8931, 0.3405], ["O", 0.618, 0.0007, 0.852], ["La", 0.735, 0.8962, 0.7287], ["N", 0.2924, 0.4641, 0.6119], ["La", 0.2296, 0.3495, 0.2322], ["O", 0.5276, 0.1934, 0.6665], ["O", 0.8705, 0.0273, 0.6595], ["O", 0.8224, 0.3998, 0.579], ["La", 0.8354, 0.8797, 0.1233], ["O", 0.735, 0.2579, 0.7745], ["O", 0.5364, 0.8915, 0.6453], ["La", 0.427, 0.0333, 0.7788], ["O", 0.8907, 0.1604, 0.4214], ["O", 0.0694, 0.5655, 0.7496], ["O", 0.5259, 0.49, 0.9675], ["La", 0.2013, 0.9488, 0.0779], ["O", 0.9853, 0.9592, 0.2678], ["O", 0.1905, 0.5271, 0.1314], ["Al", 0.49, 0.7701, 0.7256], ["O", 0.043, 0.8385, 0.4663], ["O", 0.2143, 0.9812, 0.3898], ["La", 0.9836, 0.3822, 0.4513], ["O", 0.9539, 0.2125, 0.8547], ["O", 0.6811, 0.0055, 0.511], ["La", 0.6825, 0.556, 0.6031], ["O", 0.5884, 0.5413, 0.4258], ["O", 0.5235, 0.2533, 0.8966], ["La", 0.5452, 0.8711, 0.9973], ["O", 0.3623, 0.7749, 0.0527]]}, "structure_after_r2scan": {"lattice_angstrom": [[11.695, -0.364, 0.096], [-0.364, 11.853, 0.081], [0.096, 0.081, 11.523]], "sites_fractional": [["Al", 0.0024, 0.1936, 0.9933], ["O", 0.0134, 0.3731, 0.247], ["N", 0.0709, 0.5762, 0.486], ["La", 0.3974, 0.4913, 0.7724], ["La", 0.301, 0.2184, 0.9735], ["La", 0.8375, 0.4037, 0.1354], ["La", 0.2338, 0.8754, 0.5938], ["La", 0.0517, 0.6288, 0.2304], ["O", 0.1563, 0.7795, 0.9615], ["O", 0.6523, 0.2801, 0.0781], ["O", 0.0512, 0.3664, 0.6246], ["La", 0.3625, 0.8395, 0.2641], ["O", 0.9327, 0.7178, 0.0998], ["La", 0.9863, 0.7081, 0.8938], ["O", 0.5985, 0.7453, 0.8298], ["La", 0.901, 0.402, 0.7654], ["La", 0.412, 0.5692, 0.1124], ["O", 0.8716, 0.8705, 0.8869], ["Al", 0.1329, 0.5061, 0.6151], ["La", 0.8664, 0.959, 0.4503], ["O", 0.0609, 0.8267, 0.7185], ["O", 0.4913, 0.6484, 0.638], ["La", 0.9625, 0.6999, 0.5941], ["O", 0.8681, 0.5419, 0.2975], ["La", 0.7018, 0.6124, 0.9376], ["Al", 0.2504, 0.1255, 0.3403], ["O", 0.3136, 0.0579, 0.62], ["O", 0.7636, 0.7661, 0.5573], ["La", 0.7525, 0.1981, 0.5654], ["Al", 0.5376, 0.3528, 0.0145], ["Al", 0.5822, 0.2847, 0.7583], ["O", 0.3041, 0.5911, 0.9197], ["La", 0.5217, 0.1145, 0.1795], ["O", 0.6204, 0.2406, 0.422], ["Al", 0.2956, 0.7402, 0.925], ["La", 0.219, 0.2725, 0.632], ["O", 0.7617, 0.8478, 0.3111], ["La", 0.0039, 0.1682, 0.2526], ["O", 0.8856, 0.217, 0.0887], ["N", 0.2561, 0.3446, 0.8247], ["La", 0.7051, 0.6517, 0.2677], ["O", 0.8198, 0.6, 0.7619], ["O", 0.6811, 0.0108, 0.0914], ["O", 0.6543, 0.4981, 0.1589], ["O", 0.0149, 0.0456, 0.0194], ["La", 0.1412, 0.4628, 0.9393], ["La", 0.5436, 0.3763, 0.3094], ["O", 0.3489, 0.7854, 0.4663], ["O", 0.3895, 0.1914, 0.3452], ["N", 0.4114, 0.3397, 0.1115], ["O", 0.1566, 0.8064, 0.243], ["O", 0.2052, 0.1284, 0.1943], ["La", 0.4854, 0.0947, 0.4929], ["O", 0.374, 0.4753, 0.3069], ["La", 0.7356, 0.1504, 0.9465], ["La", 0.3845, 0.5915, 0.4654], ["O", 0.2188, 0.052, 0.8716], ["N", 0.4075, 0.0173, 0.0557], ["O", 0.5617, 0.4149, 0.6948], ["O", 0.5025, 0.9695, 0.3291], ["N", 0.3609, 0.8218, 0.8023], ["O", 0.1603, 0.2244, 0.4026], ["O", 0.4926, 0.7056, 0.2774], ["O", 0.1183, 0.2836, 0.0377], ["O", 0.9175, 0.4858, 0.9668], ["La", 0.0132, 0.0054, 0.8038], ["O", 0.6844, 0.7467, 0.0751], ["La", 0.5909, 0.8342, 0.4509], ["Al", 0.1037, 0.9011, 0.3415], ["O", 0.6212, 0.0045, 0.8529], ["La", 0.7257, 0.8979, 0.7237], ["N", 0.2811, 0.4628, 0.5965], ["La", 0.2313, 0.3557, 0.237], ["O", 0.5454, 0.1709, 0.6688], ["O", 0.8749, 0.0267, 0.6605], ["O", 0.8125, 0.4115, 0.5788], ["La", 0.8469, 0.8926, 0.1178], ["O", 0.7303, 0.2767, 0.7817], ["O", 0.5285, 0.8885, 0.6409], ["La", 0.4213, 0.0263, 0.7932], ["O", 0.8889, 0.1684, 0.4183], ["O", 0.0721, 0.5617, 0.748], ["O", 0.5413, 0.4914, 0.9495], ["La", 0.2009, 0.9584, 0.054], ["O", 0.9907, 0.9683, 0.276], ["O", 0.198, 0.5296, 0.1365], ["Al", 0.4843, 0.7683, 0.7282], ["O", 0.0451, 0.8503, 0.4738], ["O", 0.2282, 0.983, 0.3845], ["La", 0.9586, 0.4089, 0.4378], ["O", 0.9511, 0.2075, 0.8538], ["O", 0.6824, 0.0088, 0.5097], ["La", 0.6773, 0.5555, 0.605], ["O", 0.5948, 0.5404, 0.4222], ["O", 0.5097, 0.2583, 0.8926], ["La", 0.5512, 0.8727, 0.0025], ["O", 0.3726, 0.7619, 0.0593]]}, "run_times": ["r²SCAN and HSE06 on the channel's crystal in our DFT code (4 atoms): 11 s on 16 vCPUs (Intel Xeon).", "melt, quench and vibrations of the glass with PET-MAD, 6 runs (97 atoms): 1,445 to 1,793 s each on 4 vCPUs (AMD EPYC).", "r²SCAN relaxation of the glass in our DFT code, 6 runs (97 atoms): 278 to 640 s each on 16 vCPUs (AMD EPYC, Intel Xeon).", "levels of the glass in our DFT code, once with HSE06 and twice with dielectric-dependent PBE0, 6 runs (97 atoms): 256 to 972 s each on 16 vCPUs (AMD EPYC, Intel Xeon).", "melt and quench of the insulator on the channel with PET-MAD, 10 runs (276 atoms): 503 to 1,625 s each on 16 vCPUs (AMD EPYC, Intel Xeon).", "r²SCAN relaxation of the stack in our DFT code, 10 runs (366 atoms): 636 to 1,813 s each on 16 vCPUs (Intel Xeon)."]}